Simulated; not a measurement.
{"series": "Guests making the same hops into vacancies of amorphous Ta₄₀W₃₅Si₂₅, in which only the guest changes", "guest": "Re", "host": "amorphous Ta₄₀W₃₅Si₂₅", "what": "One Re atom on a site of Ta or W, hopping into a vacancy of that site's element beside it. A real glass needn't diffuse by vacancies, which can close up, above all when it's warm.", "method": "Plane-wave PAW DFT in our DFT code, in neutral cells at the host's own lattice, with a Gaussian smearing of 0.1 eV and no vibrational terms. r²SCAN relaxed the atoms to about 0.025 eV/Å, and ran climbing-image elastic bands to 0.06, at the one k-point (¼, ¼, ¼) and without the program's default test that a top has only one unstable direction. Its energies are single points with a search for lower electronic states, on a shifted 2×2×2 mesh, with a smooth cutoff centred on 510 eV, and are extrapolated to no smearing. PBEsol and RPBE have the same structures, scaled to the host's volume in that functional, with no relaxation or search of their own, so a very low barrier can come out negative. They start from r²SCAN's state, or for a foreign guest from V to Ni afresh, with a moment on it.", "search": "The learned potential PET-MAD-S 1.6 tried 24 random vacancies, each with up to three of its nearest like atoms. 22 stayed open at both ends of a hop with a barrier, and each took its easiest such hop. r²SCAN ran 12 of them for the host's own atom, and these are among those that it confirmed. So they aren't a fair sample of all its sites, and probably favour that atom over a guest. A guest starts from that atom's band. The potential also relaxed three bowed paths for it, and r²SCAN ran the lowest that went another way, if that was about as low. Other neighbours' hops, and the vacancy's way back round the guest, weren't tried.", "definitions": "The substitution energy is that of exchanging a host atom for the guest, with both elements as reservoirs. It and the binding count from any lower state to which the host relaxed once its atom was put back (host_settled_by_eV). A vacancy's formation energy is against its own element too. The binding is positive where the guest makes the vacancy cheaper to form. The barrier is the path's top over its start. The activation over the host's own atom is the guest's barrier, less that atom's on the same hop and less the binding. An element's reference is its crystal, relaxed in each functional: hexagonal close-packed Re; body-centred cubic Ta; body-centred cubic W. A rate is (kT/h) exp(−barrier/kT), with that prefactor assumed, for a guest that is already at the start. It ignores the hop back, and so is no rate of diffusion. Neighbours lie within 0.45 Å of the sum of the two covalent radii. Charges and volumes are Bader's, and are null where the program warned of unstable basins at or beside the guest, and for Be, whose charges proved erratic. Moments are Hirshfeld's, and in a host that is otherwise no magnet a small one on the cell alone may be an artefact. atoms_near lists those within 3.6 Å of the guest, by their x, y and z from it in Å. band is at the one k-point, and gives each image's distance of the guest from its start in Å, and its energy in eV. Of the other bands, an unfinished one was usually stopped as too high, so its top is no saddle, and one to no well ends under 0.05 eV below its top. band's_warnings are the program's own codes. estimated_change_at_a_relaxed_volume_eV comes from the pressures and the bulk modulus, and isn't included in any value.", "lab_check": "This sort of host hasn't been checked. In metallic glasses, changes between guests in the main method's mean activation over the host's own atom missed those in measured activation energies of diffusion by 105% of their size.", "known_errors": "Sites differ, and one guest's barriers in one host scatter by a median 60% of their mean. A missed path leaves a barrier too high. Twice as many bowed paths from another seed moved 48 barriers by a mean of 0.000 eV (0.0% of their mean size). Going from the one k-point to the mesh moved 1309 barriers of voids and vacancies by a mean of 0.05 eV (5% of their mean size), and a 3×3×3 mesh then moved 16 voids' barriers by a mean of 0.02 eV (1% of their mean size). VASP's r²SCAN, on the same structures, differed from 23 barriers by a mean of 0.005 eV (0.5% of their mean size). The test of a top's order left 13 voids' barriers unchanged, 12 of them in metallic glasses. Three more, in trial cells of nitrides, gave no comparison, as the repeat found a lower start. No larger cell was tried.", "the_host": {"cells": "3 periodic cells with no surface, chosen from four or five for a low energy and no strong Bragg peak, though so small a cell can be partly ordered or demixed. Learned potentials quenched them from the melt (NEP89, under 1 GPa, at about 4 and 60 K/ps). The learned PET-MAD-S 1.6 annealed each briefly and kept whichever of 570 or more local disturbances, swaps of unlike atoms among them, lowered it, and r²SCAN relaxed it to about zero stress. Such a glass can still settle further, and a deposited film can be more porous, less pure or crystalline.", "atoms_in_a_cell": {"Si": 25, "Ta": 40, "W": 35}, "in_r²SCAN_without_spin": {"density_g_cm3": 14.7, "one_cell's_rough_bulk_modulus_GPa": 240, "states_at_the_Fermi_level_per_eV_and_atom": 0.52, "mean_Bader_charges_e": {"Si": -0.92, "Ta": 0.78, "W": -0.23}}}, "over_the_hops": {"on_Ta_sites": {"substitution_energy_eV": {"count": 2, "mean": {"r²SCAN": 0.37, "PBEsol": 0.37, "RPBE": 0.35}, "r²SCAN's_range": [0.08, 0.67], "r²SCAN's_standard_error": 0.3, "methods'_agreement_beyond_0.05_eV": {"on_each_member's_sign": {"agree": 2, "disagree": 0}, "on_each_pair's_order": {"agree": 1, "disagree": 0}}}, "binding_to_the_vacancy_eV": {"count": 2, "mean": {"r²SCAN": -0.26, "PBEsol": -0.22, "RPBE": -0.22}, "r²SCAN's_range": [-0.32, -0.2], "r²SCAN's_standard_error": 0.06, "methods'_agreement_beyond_0.05_eV": {"on_each_member's_sign": {"agree": 2, "disagree": 0}, "on_each_pair's_order": {"agree": 1, "disagree": 0}}}, "barrier_eV": {"count": 2, "mean": {"r²SCAN": 1.25, "PBEsol": 1.22, "RPBE": 1.14}, "r²SCAN's_range": [1.25, 1.25], "r²SCAN's_standard_error": 0.0, "methods'_agreement_beyond_0.05_eV": {"on_each_member's_sign": {"agree": 2, "disagree": 0}, "on_each_pair's_order": {"agree": 0, "disagree": 0, "too_close_to_tell": 1}}}, "activation_over_the_host's_own_atom_eV": {"count": 2, "mean": {"r²SCAN": 0.57, "PBEsol": 0.56, "RPBE": 0.52}, "r²SCAN's_range": [0.04, 1.11], "r²SCAN's_standard_error": 0.54, "methods'_agreement_beyond_0.05_eV": {"on_each_member's_sign": {"agree": 1, "disagree": 0, "too_close_to_tell": 1}, "on_each_pair's_order": {"agree": 1, "disagree": 0}}}}, "on_W_sites": {"substitution_energy_eV": {"count": 2, "mean": {"r²SCAN": -0.45, "PBEsol": -0.36, "RPBE": -0.38}, "r²SCAN's_range": [-0.48, -0.42], "r²SCAN's_standard_error": 0.03, "methods'_agreement_beyond_0.05_eV": {"on_each_member's_sign": {"agree": 2, "disagree": 0}, "on_each_pair's_order": {"agree": 0, "disagree": 0, "too_close_to_tell": 1}}}, "binding_to_the_vacancy_eV": {"count": 2, "mean": {"r²SCAN": 0.06, "PBEsol": 0.06, "RPBE": 0.05}, "r²SCAN's_range": [0.03, 0.09], "r²SCAN's_standard_error": 0.03, "methods'_agreement_beyond_0.05_eV": {"on_each_member's_sign": {"agree": 1, "disagree": 0, "too_close_to_tell": 1}, "on_each_pair's_order": {"agree": 1, "disagree": 0}}}, "barrier_eV": {"count": 2, "mean": {"r²SCAN": 1.55, "PBEsol": 1.52, "RPBE": 1.44}, "r²SCAN's_range": [0.38, 2.73], "r²SCAN's_standard_error": 1.18, "methods'_agreement_beyond_0.05_eV": {"on_each_member's_sign": {"agree": 2, "disagree": 0}, "on_each_pair's_order": {"agree": 1, "disagree": 0}}}, "activation_over_the_host's_own_atom_eV": {"count": 2, "mean": {"r²SCAN": -0.06, "PBEsol": -0.03, "RPBE": -0.03}, "r²SCAN's_range": [-0.13, 0.01], "r²SCAN's_standard_error": 0.07, "methods'_agreement_beyond_0.05_eV": {"on_each_member's_sign": {"agree": 1, "disagree": 0, "too_close_to_tell": 1}, "on_each_pair's_order": {"agree": 1, "disagree": 0}}}}}, "hops": [{"hop": 1, "cell": 1, "between_sites_of": "Ta", "barrier_eV": {"r²SCAN": 1.25, "PBEsol": 1.15, "RPBE": 1.14}, "end_over_start_eV": {"r²SCAN": -0.48, "PBEsol": -0.45, "RPBE": -0.45}, "substitution_energy_eV": {"r²SCAN": 0.08, "PBEsol": 0.1, "RPBE": 0.08}, "binding_to_the_vacancy_eV": {"r²SCAN": -0.32, "PBEsol": -0.33, "RPBE": -0.3}, "activation_over_the_host's_own_atom_eV": {"r²SCAN": 1.11, "PBEsol": 1.07, "RPBE": 1.02}, "barrier_of_the_host's_own_atom_eV": {"r²SCAN": 0.47, "PBEsol": 0.41, "RPBE": 0.42}, "vacancy's_formation_energy_with_no_guest_eV": {"r²SCAN": 3.08, "PBEsol": 3.1, "RPBE": 2.87}, "log10_of_the_hop's_rate_per_s": {"100 °C": {"r²SCAN": -4.1, "PBEsol": -2.7, "RPBE": -2.5, "spread": 1.6}, "400 °C": {"r²SCAN": 3.8, "PBEsol": 4.5, "RPBE": 4.6, "spread": 0.8}}, "in_r²SCAN": {"with_no_vacancy": {"distance_from_the_site_Å": 0.1, "neighbours": {"Si": {"count": 3, "shortest_Å": 2.4, "mean_Å": 2.58}, "Ta": {"count": 6, "shortest_Å": 2.81, "mean_Å": 3.01}, "W": {"count": 4, "shortest_Å": 2.74, "mean_Å": 2.99}}, "charge_e": -0.85, "volume_Å³": 19.0, "moment_μB": 0.0}, "at_the_start": {"neighbours": {"Si": {"count": 4, "shortest_Å": 2.4, "mean_Å": 2.65}, "Ta": {"count": 5, "shortest_Å": 2.85, "mean_Å": 3.04}, "W": {"count": 4, "shortest_Å": 2.72, "mean_Å": 2.97}}, "charge_e": -0.68, "volume_Å³": 19.6, "moment_μB": 0.0, "atoms_near": "Si -1.94 0.56 1.29; Si 2.48 0.00 -0.77; W 1.56 2.23 -0.07; Si -1.11 0.03 -2.54; Si 0.24 -1.94 2.05; Ta 2.23 -0.15 1.77; Ta 1.55 -2.46 -0.22; W 1.05 1.18 -2.47; Ta -1.26 2.50 -0.97; Ta -1.88 -2.30 0.44; W -2.86 -0.24 -0.95; W -0.16 0.39 3.19; Ta -0.77 2.77 1.97"}, "at_the_top": {"neighbours": {"Si": {"count": 3, "shortest_Å": 2.54, "mean_Å": 2.66}, "Ta": {"count": 4, "shortest_Å": 2.7, "mean_Å": 3.15}, "W": {"count": 2, "shortest_Å": 2.67, "mean_Å": 2.72}}, "charge_e": -0.43, "volume_Å³": 21.3, "moment_μB": 0.0, "atoms_near": "Si -1.26 1.44 -1.67; Si 2.50 0.78 0.54; W 1.17 2.04 -1.27; Ta 1.69 -1.69 1.26; W -2.69 0.61 0.23; Si -0.24 -2.76 -0.14; Ta -1.71 -1.46 1.72; Si -1.48 1.37 2.37; Ta -1.05 3.32 0.26; Ta -2.63 -2.18 -1.05"}, "moving_most_across_the_top": "the guest", "at_the_end": {"neighbours": {"Si": {"count": 2, "shortest_Å": 2.57, "mean_Å": 2.58}, "Ta": {"count": 5, "shortest_Å": 2.96, "mean_Å": 3.21}, "W": {"count": 6, "shortest_Å": 2.63, "mean_Å": 3.01}}, "charge_e": -0.54, "volume_Å³": 20.7, "moment_μB": 0.0}, "jump_Å": 3.05, "neighbours_left_behind": 8, "other_atoms_that_moved_over_1_Å": [], "band": [[0.0, 0.0], [0.5, 0.28], [0.9, 0.5], [1.6, 1.2], [2.1, 0.42], [2.7, -0.27], [3.0, -0.42]], "moved_with_spin": false, "rise_in_the_cell's_pressure_from_start_to_top_GPa": -0.14, "estimated_change_at_a_relaxed_volume_eV": {"barrier": -0.01}}}, {"hop": 2, "cell": 1, "between_sites_of": "W", "barrier_eV": {"r²SCAN": 0.38, "PBEsol": 0.3, "RPBE": 0.32}, "end_over_start_eV": {"r²SCAN": -1.6, "PBEsol": -1.68, "RPBE": -1.51}, "substitution_energy_eV": {"r²SCAN": -0.42, "PBEsol": -0.34, "RPBE": -0.37}, "binding_to_the_vacancy_eV": {"r²SCAN": 0.03, "PBEsol": 0.01, "RPBE": 0.01}, "activation_over_the_host's_own_atom_eV": {"r²SCAN": 0.01, "PBEsol": 0.05, "RPBE": 0.05}, "barrier_of_the_host's_own_atom_eV": {"r²SCAN": 0.33, "PBEsol": 0.24, "RPBE": 0.26}, "vacancy's_formation_energy_with_no_guest_eV": {"r²SCAN": 2.27, "PBEsol": 2.39, "RPBE": 2.11}, "log10_of_the_hop's_rate_per_s": {"100 °C": {"r²SCAN": 7.8, "PBEsol": 8.8, "RPBE": 8.5, "spread": 1.0}, "400 °C": {"r²SCAN": 10.3, "PBEsol": 10.9, "RPBE": 10.7, "spread": 0.6}}, "in_r²SCAN": {"with_no_vacancy": {"distance_from_the_site_Å": 0.1, "neighbours": {"Si": {"count": 3, "shortest_Å": 2.35, "mean_Å": 2.55}, "Ta": {"count": 6, "shortest_Å": 2.55, "mean_Å": 3.02}, "W": {"count": 4, "shortest_Å": 2.72, "mean_Å": 3.06}}, "charge_e": -1.06, "volume_Å³": 19.4, "moment_μB": 0.0}, "at_the_start": {"neighbours": {"Si": {"count": 3, "shortest_Å": 2.34, "mean_Å": 2.53}, "Ta": {"count": 6, "shortest_Å": 2.53, "mean_Å": 3.02}, "W": {"count": 3, "shortest_Å": 3.0, "mean_Å": 3.15}}, "charge_e": -1.03, "volume_Å³": 21.3, "moment_μB": 0.0, "atoms_near": "Si -0.55 0.37 -2.24; Ta 1.52 0.21 2.02; Si 1.61 2.05 -0.10; Si -2.24 1.36 0.21; Ta -1.68 -0.56 1.98; Ta -1.03 -2.49 -0.50; W -0.54 2.78 -1.01; W 0.53 -2.33 2.04; Ta -0.73 2.33 2.09; W -3.18 -0.81 -0.39; Ta 1.98 1.03 -2.63; Ta 0.75 -2.05 -2.80"}, "at_the_top": {"neighbours": {"Si": {"count": 2, "shortest_Å": 2.35, "mean_Å": 2.43}, "Ta": {"count": 6, "shortest_Å": 2.51, "mean_Å": 3.01}, "W": {"count": 3, "shortest_Å": 3.11, "mean_Å": 3.15}}, "charge_e": -1.06, "volume_Å³": 22.2, "moment_μB": 0.0, "atoms_near": "Si -1.34 0.49 -1.86; Si 0.98 2.31 0.15; Ta 0.91 0.42 2.31; Ta -1.59 -2.25 -0.33; Ta 1.25 1.29 -2.34; Ta -2.24 -0.31 2.12; W 3.01 0.60 0.54; W -0.11 -2.10 2.29; Ta 0.06 -1.82 -2.61; W -1.21 2.90 -0.74; Si -3.02 1.61 0.49; Ta -1.32 2.46 2.22"}, "moving_most_across_the_top": "the guest", "at_the_end": {"neighbours": {"Si": {"count": 1, "shortest_Å": 2.58, "mean_Å": 2.58}, "Ta": {"count": 6, "shortest_Å": 2.64, "mean_Å": 2.97}, "W": {"count": 4, "shortest_Å": 2.7, "mean_Å": 2.89}}, "charge_e": -0.94, "volume_Å³": 20.8, "moment_μB": 0.0}, "jump_Å": 2.74, "neighbours_left_behind": 8, "other_atoms_that_moved_over_1_Å": [], "band": [[0.0, 0.0], [0.3, 0.19], [0.8, 0.48], [1.4, -0.49], [1.7, -1.21], [1.8, -1.31], [2.5, -1.31], [2.7, -1.72]], "moved_with_spin": false, "rise_in_the_cell's_pressure_from_start_to_top_GPa": -0.38, "estimated_change_at_a_relaxed_volume_eV": {"barrier": -0.02}}}, {"hop": 3, "cell": 2, "between_sites_of": "W", "barrier_eV": {"r²SCAN": 2.73, "PBEsol": 2.74, "RPBE": 2.55}, "end_over_start_eV": {"r²SCAN": 0.69, "PBEsol": 0.81, "RPBE": 0.67}, "substitution_energy_eV": {"r²SCAN": -0.48, "PBEsol": -0.37, "RPBE": -0.39}, "binding_to_the_vacancy_eV": {"r²SCAN": 0.09, "PBEsol": 0.11, "RPBE": 0.08}, "activation_over_the_host's_own_atom_eV": {"r²SCAN": -0.13, "PBEsol": -0.1, "RPBE": -0.12}, "barrier_of_the_host's_own_atom_eV": {"r²SCAN": 2.77, "PBEsol": 2.74, "RPBE": 2.59}, "vacancy's_formation_energy_with_no_guest_eV": {"r²SCAN": 1.08, "PBEsol": 1.14, "RPBE": 1.03}, "log10_of_the_hop's_rate_per_s": {"100 °C": {"r²SCAN": -24.0, "PBEsol": -24.1, "RPBE": -21.6, "spread": 2.5}, "400 °C": {"r²SCAN": -7.3, "PBEsol": -7.4, "RPBE": -6.0, "spread": 1.4}}, "in_r²SCAN": {"with_no_vacancy": {"distance_from_the_site_Å": 0.1, "neighbours": {"Si": {"count": 2, "shortest_Å": 2.57, "mean_Å": 2.68}, "Ta": {"count": 6, "shortest_Å": 2.66, "mean_Å": 2.9}, "W": {"count": 4, "shortest_Å": 2.57, "mean_Å": 2.83}}, "charge_e": -1.0, "volume_Å³": 19.3, "moment_μB": 0.0}, "at_the_start": {"neighbours": {"Si": {"count": 3, "shortest_Å": 2.5, "mean_Å": 2.76}, "Ta": {"count": 6, "shortest_Å": 2.69, "mean_Å": 2.89}, "W": {"count": 3, "shortest_Å": 2.53, "mean_Å": 2.72}}, "charge_e": -1.1, "volume_Å³": 19.4, "moment_μB": 0.0, "atoms_near": "Si -0.70 -2.39 -0.26; W 1.78 0.63 1.69; Ta -1.65 0.07 -2.12; Si 2.59 0.37 -0.72; W -1.99 1.89 0.22; Ta 0.45 2.43 -1.38; Ta 1.90 -2.11 0.28; W -0.74 0.90 2.62; Ta -2.52 -0.94 1.04; Ta 1.20 -0.20 -2.72; Si 0.32 2.81 1.17; Ta -0.06 -1.94 2.40"}, "at_the_top": {"neighbours": {"Si": {"count": 2, "shortest_Å": 2.39, "mean_Å": 2.62}, "Ta": {"count": 6, "shortest_Å": 2.52, "mean_Å": 2.85}, "W": {"count": 1, "shortest_Å": 2.73, "mean_Å": 2.73}}, "charge_e": -1.09, "volume_Å³": 21.3, "moment_μB": 0.0, "atoms_near": "Si -0.84 -1.16 1.91; Ta 1.24 1.67 -1.42; Ta -1.86 1.71 -0.43; W 1.99 -1.12 -1.48; Ta 1.84 -0.58 1.99; Si -1.50 -1.66 -1.77; Ta 0.16 -2.88 -0.06; Ta -2.97 -1.05 0.24; Ta -0.53 0.55 -3.08; Si 2.50 1.85 0.83"}, "moving_most_across_the_top": "the guest", "at_the_end": {"neighbours": {"Si": {"count": 3, "shortest_Å": 2.42, "mean_Å": 2.56}, "Ta": {"count": 6, "shortest_Å": 2.72, "mean_Å": 2.86}, "W": {"count": 2, "shortest_Å": 2.65, "mean_Å": 2.85}}, "charge_e": -1.19, "volume_Å³": 20.1, "moment_μB": 0.0}, "jump_Å": 3.25, "neighbours_left_behind": 8, "other_atoms_that_moved_over_1_Å": [], "band": [[0.0, 0.0], [0.2, 0.27], [0.7, 1.4], [1.2, 2.05], [1.8, 2.4], [2.2, 2.74], [2.7, 1.99], [3.0, 1.44], [3.2, 0.96], [3.2, 0.71]], "moved_with_spin": false, "rise_in_the_cell's_pressure_from_start_to_top_GPa": 0.53, "estimated_change_at_a_relaxed_volume_eV": {"barrier": 0.04}}}, {"hop": 4, "cell": 3, "between_sites_of": "Ta", "barrier_eV": {"r²SCAN": 1.25, "PBEsol": 1.28, "RPBE": 1.15}, "end_over_start_eV": {"r²SCAN": -0.58, "PBEsol": -0.39, "RPBE": -0.5}, "substitution_energy_eV": {"r²SCAN": 0.67, "PBEsol": 0.65, "RPBE": 0.63}, "binding_to_the_vacancy_eV": {"r²SCAN": -0.2, "PBEsol": -0.11, "RPBE": -0.13}, "activation_over_the_host's_own_atom_eV": {"r²SCAN": 0.04, "PBEsol": 0.06, "RPBE": 0.03}, "barrier_of_the_host's_own_atom_eV": {"r²SCAN": 1.41, "PBEsol": 1.34, "RPBE": 1.25}, "vacancy's_formation_energy_with_no_guest_eV": {"r²SCAN": 2.66, "PBEsol": 2.61, "RPBE": 2.42}, "log10_of_the_hop's_rate_per_s": {"100 °C": {"r²SCAN": -4.1, "PBEsol": -4.5, "RPBE": -2.6, "spread": 1.9}, "400 °C": {"r²SCAN": 3.8, "PBEsol": 3.5, "RPBE": 4.5, "spread": 1.0}}, "in_r²SCAN": {"with_no_vacancy": {"distance_from_the_site_Å": 0.1, "neighbours": {"Si": {"count": 4, "shortest_Å": 2.52, "mean_Å": 2.61}, "Ta": {"count": 5, "shortest_Å": 2.7, "mean_Å": 3.06}, "W": {"count": 5, "shortest_Å": 2.75, "mean_Å": 3.0}}, "charge_e": -0.56, "volume_Å³": 17.9, "moment_μB": 0.0}, "at_the_start": {"neighbours": {"Si": {"count": 4, "shortest_Å": 2.51, "mean_Å": 2.54}, "Ta": {"count": 4, "shortest_Å": 2.78, "mean_Å": 3.17}, "W": {"count": 5, "shortest_Å": 2.76, "mean_Å": 3.0}}, "charge_e": -0.55, "volume_Å³": 18.6, "moment_μB": 0.0, "atoms_near": "Si 1.05 -2.25 -0.41; Si -2.39 -0.68 -0.46; Si 2.24 0.52 1.05; Si -0.10 1.90 1.74; W -1.73 0.00 2.15; Ta -1.40 0.99 -2.19; W 1.06 -0.75 -2.55; W 0.93 -1.70 2.11; W -2.41 1.97 0.29; Ta -1.09 -2.15 -2.06; Ta -1.67 -2.53 1.23; Si -0.64 3.19 -0.96; W 1.68 2.93 0.32; Ta 1.31 2.17 -2.35"}, "at_the_top": {"neighbours": {"Si": {"count": 3, "shortest_Å": 2.54, "mean_Å": 2.71}, "Ta": {"count": 2, "shortest_Å": 2.65, "mean_Å": 2.76}, "W": {"count": 5, "shortest_Å": 2.49, "mean_Å": 3.0}}, "charge_e": -0.53, "volume_Å³": 20.1, "moment_μB": 0.0, "atoms_near": "W -0.20 -1.28 -2.13; Si 0.91 0.42 2.33; Si -0.16 -2.59 0.23; Ta 0.12 1.92 -1.82; W 0.56 2.62 1.03; Ta -2.43 0.49 -1.45; Si -1.33 1.52 2.22; W 2.75 1.37 -0.14; W 2.24 -0.23 -2.16; Si -1.79 2.74 -0.28; W -0.14 -2.01 2.78"}, "moving_most_across_the_top": "the guest", "at_the_end": {"neighbours": {"Si": {"count": 3, "shortest_Å": 2.47, "mean_Å": 2.54}, "Ta": {"count": 1, "shortest_Å": 3.58, "mean_Å": 3.58}, "W": {"count": 9, "shortest_Å": 2.62, "mean_Å": 2.99}}, "charge_e": -0.45, "volume_Å³": 19.0, "moment_μB": 0.0}, "jump_Å": 2.72, "neighbours_left_behind": 7, "other_atoms_that_moved_over_1_Å": ["Si 1.0"], "band": [[0.0, 0.0], [0.1, 0.12], [0.5, 0.4], [1.4, 1.27], [2.0, 0.79], [2.5, -0.31], [2.7, -0.51]], "moved_with_spin": false, "rise_in_the_cell's_pressure_from_start_to_top_GPa": 0.49, "estimated_change_at_a_relaxed_volume_eV": {"barrier": 0.03}}}], "run_times": ["r²SCAN relaxations and elastic bands in our DFT code, for a hop into a vacancy, 6 runs (99 atoms): 30 to 38 s each on one H100.", "searches for lower electronic states, and single points in r²SCAN, PBEsol and RPBE, in our DFT code, 6 runs (99 to 100 atoms): 38 to 137 s each on one H200.", "a search for paths on the learned potential PET-MAD-S 1.6, 4 runs (99 atoms): 404 to 660 s each on 4 vCPUs (AMD EPYC, Intel Xeon).", "searches for lower electronic states, and single points in r²SCAN, PBEsol and RPBE, in our DFT code, 9 runs (99 to 100 atoms): 44 to 133 s each on one H100.", "r²SCAN relaxations in our DFT code, of a guest on the host's site, 4 runs (100 atoms): 196 to 257 s each on 8 vCPUs (AMD EPYC 9755).", "r²SCAN relaxations and elastic bands in our DFT code, for a hop into a vacancy, 2 runs (99 atoms): 36 to 38 s each on one H200.", "r²SCAN relaxation of an element's crystal in our DFT code, 3 runs (1 to 2 atoms): 9 to 13 s each on 8 vCPUs (AMD EPYC).", "PBEsol relaxation of an element's crystal in our DFT code, 3 runs (1 to 2 atoms): 7 to 9 s each on 8 vCPUs (AMD EPYC).", "RPBE relaxation of an element's crystal in our DFT code, 3 runs (1 to 2 atoms): 8 to 10 s each on 8 vCPUs (AMD EPYC)."]}